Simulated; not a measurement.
{"formula": "Ca4PbPo5", "space_group": "I4/mmm", "property": "orbital make-up of the electronic states", "method": {"name": "r²SCAN+rVV10, with Löwdin's projections of the states", "program": "our DFT code", "known_error": "In our tests on 61 crystals, our DFT code and VASP agreed within 0.05 eV on a centre and 1 point on a share nine times in ten, but another choice of orbitals often changes a share by 10 to 60% of itself, and typically moves a centre by 0.1 eV, or by 0.3 for an early metal's d and 0.7 for a metal's p."}, "notes": ["Our DFT code projects the states on free atoms' orbitals, made orthogonal by Löwdin's method, and our own script averages over energy, so counts and shares are approximate.", "A shell's centre is the mean energy of the middle 80% of its filled states, over all its element's atoms, and its marks are the means around their 10% and 90% points. Its count includes its share of the bonds, so a formally empty shell has one too.", "Energies are from the valence-band top, and states are counted down to −17 eV. A shell may have gaps between its marks, so its centre is a mean and needn't be a level. Weight in a distant band can pull a mark far out, and the centre too.", "The shares of the highest filled and the lowest empty state are means over any states that are degenerate with them. Those within 0.3 eV can differ, since a flatter band nearby can outweigh that state.", "The rest of the states lies in shells that aren't named, such as most elements' outer s, or in no orbital, as between the atoms. Most metals' empty p shells aren't projected on, so their neighbours' counts and shares take in part of that weight.", "The empty d shell of Ca is projected on for the shares, and not for the counts.", "The d shell of Ca is wide enough to take in part of the neighbours' states, so its weight in the filled states can be too high.", "These states are calculated without spin–orbit coupling, which would split Pb 6p and Po 6p, and could mix or swap the make-up of the band edges.", "The remaining notes are on the crystal's structure and ground state.", "Nearly all the compounds of Po from which the hull is built are copies of like elements' compounds, so a missing competing phase is likelier than usual.", "The ground state's two gaps alone don't show whether spin–orbit coupling has inverted the bands.", "Without spin–orbit coupling, the gap in r²SCAN+rVV10 of a compound of Pb, Bi or Po can be far wider than the real one, as it is in PbTe and Bi₂Te₃.", "With spin–orbit coupling a gap in r²SCAN+rVV10 is usually too narrow, unless the bands are inverted, so it needn't be nearer the real one than the gap without."], "structure": {"cell": {"a": 4.617, "c": 32.703}, "sites": [["Ca", "4e", 0, 0, 0.2008], ["Ca", "4e", 0, 0, 0.3996], ["Pb", "2a", 0, 0, 0], ["Po", "2b", 0, 0, 0.5], ["Po", "4e", 0, 0, 0.1011], ["Po", "4e", 0, 0, 0.2999]], "relaxed_in": "r²SCAN+rVV10", "starting_structure": "a guess, made by putting other elements into another crystal's structure, with its cell estimated from like compounds, by learned potentials and a fit to DFT's volumes"}, "values": {"filled_shells": {"Pb 6s": {"electrons_per_atom": 1.9, "centre_eV": -7.6, "lower_mark_eV": -9.2, "upper_mark_eV": -2.1}, "Pb 6p": {"electrons_per_atom": 1.9, "centre_eV": -2.97, "lower_mark_eV": -9.8, "upper_mark_eV": -1.1}, "Po 6p": {"electrons_per_atom": 5.2, "centre_eV": -1.77, "lower_mark_eV": -3.1, "upper_mark_eV": -0.8}}, "shares_within_0.3_eV_of_the_valence_band_top_percent": {"Po 6p": 77, "Pb 6s": 12, "Ca 3d": 5, "Pb 6p": 4, "the rest": 2}, "shares_within_0.3_eV_of_the_conduction_band_bottom_percent": {"Pb 6p": 75, "Po 6p": 7, "Ca 3d": 1, "Pb 6s": 1, "the rest": 16}, "shares_of_the_highest_filled_state_percent": {"Po 6p": 70, "Pb 6s": 22, "Ca 3d": 5, "the rest": 2}, "shares_of_the_lowest_empty_state_percent": {"Pb 6p": 80, "Po 6p": 2, "Ca 3d": 1, "the rest": 17}}, "ground_state": {"method": "r²SCAN+rVV10", "program": "our DFT code", "energy_above_hull_meV_per_atom": 8, "magnetic_order": "none"}, "run_times": {"this_property": ["Our DFT code, r²SCAN+rVV10 single point with density of states, 2 runs (10 atoms, 6×6×6 k-mesh, 12×12×12 k-mesh for the density of states): 27 to 40 s each on 16 vCPUs.", "Of these, the runs added for the analysis of the shells (methods run: r²SCAN+rVV10) used 11 vCPU-minutes.", "Of these, the runs added for the analysis of the band edges (methods run: r²SCAN+rVV10) used 7.2 vCPU-minutes.", "A calculation may also rest on runs that weren't added for it."]}}